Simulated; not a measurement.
{"material": "amorphous SiO₂/largely crystalline HfO₂ with an oxide layer of 75% Sr and 25% Al", "family": "dipole layers between amorphous silica and largely crystalline hafnia", "design": {"dopant": "Al", "codopant": "Sr", "share": 75}, "added_cations_1e14_per_cm2": {"Al": 1.81, "Sr": 5.44}, "method": "Learned potentials made this structure. NEP89 quenched the two films, and PET-MAD relaxed them, and then, with every mass set to 25 u, melted the middle of the stack at 5000 K, held it at 3200 K for 4.5 ps, cooled it to 1400 K in 9 ps and then to 100 K, and relaxed it. r²SCAN at 500 eV (PAW, Γ point, dipole correction) then relaxed it for up to 12 steps, towards 0.12 eV/Å. Atoms tagged 0 stayed where the potentials put them, and those tagged 2 moved as one body. The undoped stacks' and crystalline oxides' values were calculated beforehand in the DFT code, with the same PAW files. A threshold shift is the vacuum step of a blank, which is the same stack with a layer of HfO₂, less this stack's.", "check_against_measurements": "This method missed its check: for six elements, differences between mean shifts were 0.32 V off, where 0.25 was allowed and predicting no change gives 0.44. That supports a large change's direction, and not its size. The other quantities are unchecked. Measured with Al alone, in other stacks: +40 mV for each 10¹⁴/cm² (Suarez-Segovia et al., IEEE Electron Device Letters), and +0.12 V for 0.56 nm of its oxide (Zheng et al., IEEE Transactions on Electron Devices, 2022). Measured with Sr alone, in other stacks: the most negative of five caps of unknown dose (Kirsch et al., Applied Physics Letters, 2008), whose shifts were 0.25 to 0.6 V in size (Sivasubramani et al., VLSI Symposium 2007).", "limits": "There is no silicon channel, gate metal or fixed charge, and the layer was put at the interface by hand. The potentials have no explicit long-range electrostatics. PET-MAD's energies favour large dipoles more than r²SCAN's do, so it probably exaggerates differences between layers. The slab's free faces can set its gap. The melt's height is fixed by an assumed volume for each oxide, which the added thickness mostly repeats.", "note": "This is one small glass. Its step scatters from glass to glass by 0.6 to 1.2 V, depending on the layer, so only the mean of many is a prediction. A state's shares are as the DFT code divides it among the atoms, and another division would give other shares.", "zero_of_the_shifts": "The blank only adds HfO₂ to HfO₂, which should shift nothing, yet its vacuum step lies 0.26 ± 0.05 V from that of the stack with no layer, for an unknown cause. So the zero of these shifts is unsure by about that much, and those from the blank were mostly more negative than the measured ones.", "threshold_shift_of_all_cells_V": {"mean": -0.864, "standard_error": 0.083, "cells": 128, "mean_from_the_stack_with_no_layer": -0.599}, "r2SCAN": {"vacuum_step_hafnia_less_silica_eV": 1.137, "slab_gap_eV": 2.957, "highest_filled_state_shares": {"O": 0.94, "Si": 0.0, "Hf": 0.04, "Al": 0.0, "Sr": 0.02}, "lowest_empty_state_shares": {"O": 0.71, "Si": 0.23, "Hf": 0.0, "Al": 0.0, "Sr": 0.06}, "threshold_shift_V": -2.192, "largest_force_left_eV_per_angstrom": 0.378, "dopants": {"Al": {"effective_coordination_number": 3.92, "oxygen_bond_angstrom": 1.779, "share_of_its_oxygens_on_Si": 0.25, "share_of_its_oxygens_on_Hf": 0.5}, "Sr": {"effective_coordination_number": 4.38, "oxygen_bond_angstrom": 2.474, "share_of_its_oxygens_on_Si": 0.19, "share_of_its_oxygens_on_Hf": 0.71}}, "Si_O_Si_bridges": 46, "oxygens_on_one_Si": 4, "O_O_bonds": 0}, "structure_from_the_learned_potentials": {"cell_angstrom": [10.5, 10.5, 29.0], "elements": "O Si O O O Si Si Si Si O O Si O O Si O O Si O O O Si O O O O O Si Si Si O O O O O Si O Si O Si O O O Si Si O O O Si Si O O Si O Si O O O O O O Si O O Si O O O O O O Si Hf O O Hf O Hf O Hf O O Hf O Hf O O O O O Hf Hf Hf O O Hf O O O Hf O Hf O Hf O O O O Hf Hf Hf Hf O Hf O O O Hf O O O O O Hf O Hf O O O O Hf O O O O Hf O O O O O Hf O O Al O Sr O O Al O O Sr Sr O O Sr O Sr Sr O", "tags": "00010110100001111010110111100011010001011100000110011110100001100101011122221121112222111111222122112222111122111222211221212211111221112122221111111111111111111", "positions_angstrom": [[9.705, 2.914, 5.301], [5.353, 4.503, 6.712], [2.316, 9.972, 5.826], [6.177, 3.67, 10.622], [0.91, 6.389, 7.642], [9.1, 6.269, 12.079], [5.021, 0.42, 12.947], [0.956, 6.766, 6.042], [1.552, 7.103, 11.675], [6.154, 0.969, 7.908], [7.594, 1.298, 5.739], [10.492, 2.656, 8.452], [0.578, 3.699, 7.356], [7.418, 8.563, 10.343], [4.95, 2.684, 11.011], [1.491, 7.236, 10.058], [1.941, 10.154, 10.44], [9.18, 1.547, 6.078], [5.348, 9.937, 9.935], [6.654, 5.392, 6.333], [1.131, 3.672, 11.732], [2.138, 9.989, 12.062], [1.204, 1.643, 8.829], [2.29, 8.368, 12.336], [6.038, 9.716, 12.387], [5.49, 1.828, 12.268], [9.537, 2.069, 11.887], [7.882, 5.614, 7.338], [3.874, 9.891, 6.362], [2.011, 6.292, 8.827], [0.127, 6.839, 12.388], [6.353, 6.236, 10.008], [5.508, 2.968, 6.195], [9.232, 4.624, 12.112], [10.183, 0.298, 5.728], [0.75, 9.684, 6.291], [4.953, 0.424, 5.66], [7.696, 7.155, 9.64], [9.308, 1.839, 7.676], [2.414, 4.458, 11.146], [9.974, 0.081, 10.136], [3.724, 3.609, 11.494], [0.666, 5.363, 5.219], [6.073, 1.426, 6.342], [3.725, 6.947, 6.525], [9.153, 5.271, 6.494], [5.13, 4.514, 8.333], [2.256, 4.842, 9.568], [10.053, 3.474, 11.34], [10.303, 4.247, 6.035], [4.221, 5.457, 6.067], [9.944, 3.467, 9.732], [0.869, 0.093, 9.3], [9.029, 10.168, 12.729], [6.315, 4.705, 9.413], [3.804, 10.355, 7.927], [7.588, 0.658, 10.779], [2.442, 7.147, 5.589], [4.506, 8.368, 6.288], [0.769, 9.697, 7.925], [0.193, 8.203, 5.825], [6.655, 9.867, 10.86], [5.05, 0.596, 14.533], [7.91, 7.113, 7.989], [4.909, 0.551, 8.876], [3.586, 0.122, 12.341], [7.689, 4.542, 8.559], [4.438, 1.835, 9.74], [3.37, 6.848, 8.121], [1.126, 0.103, 13.108], [8.943, 6.563, 10.457], [9.102, 0.577, 11.426], [0.974, 6.532, 23.342], [0.965, 2.53, 21.774], [0.973, 5.055, 21.958], [4.471, 1.278, 23.355], [9.744, 1.114, 19.911], [2.757, 10.135, 18.426], [2.723, 5.381, 23.774], [0.947, 2.306, 19.595], [2.585, 5.855, 11.991], [8.141, 8.814, 18.109], [6.221, 3.941, 22.248], [6.223, 0.129, 23.781], [0.97, 1.274, 23.354], [7.969, 10.308, 21.96], [8.077, 0.832, 18.03], [2.7, 3.655, 19.897], [2.7, 6.357, 19.865], [1.106, 6.16, 17.913], [6.177, 4.901, 18.535], [4.509, 2.225, 19.645], [7.972, 6.53, 23.345], [4.468, 7.778, 21.767], [0.971, 10.31, 21.953], [9.628, 4.973, 18.145], [2.72, 2.571, 23.729], [7.967, 2.531, 21.769], [1.0, 0.84, 18.062], [9.799, 10.16, 18.502], [6.224, 7.821, 23.722], [7.971, 1.279, 23.353], [4.472, 10.306, 21.966], [2.721, 3.939, 22.253], [9.662, 3.662, 20.094], [2.606, 4.146, 16.262], [2.738, 1.148, 19.849], [4.46, 5.978, 18.073], [6.221, 9.193, 22.25], [9.72, 9.195, 22.239], [6.262, 10.09, 18.432], [2.682, 4.855, 18.143], [4.494, 8.795, 18.223], [4.472, 6.526, 23.349], [2.715, 7.824, 23.72], [9.714, 2.575, 23.731], [7.967, 7.781, 21.76], [1.012, 7.446, 19.604], [6.186, 6.352, 19.97], [9.722, 5.386, 23.772], [4.471, 5.054, 21.959], [6.228, 3.668, 20.139], [9.722, 7.826, 23.71], [4.418, 7.414, 19.662], [4.468, 2.527, 21.769], [2.72, 9.192, 22.245], [3.101, 10.012, 16.299], [2.696, 8.9, 20.097], [9.707, 6.405, 19.654], [6.308, 8.888, 20.094], [7.949, 7.489, 19.628], [9.723, 0.131, 23.77], [6.222, 5.379, 23.773], [9.765, 8.926, 20.112], [4.694, 3.435, 18.014], [8.027, 2.291, 19.626], [2.717, 0.129, 23.773], [7.724, 6.168, 17.982], [7.971, 5.058, 21.957], [0.974, 7.78, 21.756], [6.218, 2.572, 23.724], [9.72, 3.943, 22.253], [6.286, 1.15, 19.841], [1.001, 8.831, 18.09], [4.717, 9.533, 15.653], [6.283, 9.858, 16.404], [7.605, 1.341, 15.748], [0.675, 3.56, 18.018], [7.937, 6.771, 13.039], [10.162, 10.397, 14.123], [9.597, 5.305, 16.192], [10.131, 9.004, 15.2], [3.682, 2.054, 16.168], [1.7, 7.993, 15.834], [4.518, 0.824, 18.102], [4.606, 8.109, 14.695], [5.466, 7.238, 12.797], [7.883, 3.602, 18.05], [0.404, 3.512, 15.414], [8.351, 7.461, 15.782], [9.775, 1.381, 14.991]]}, "structure_after_r2SCAN": {"cell_angstrom": [10.5, 10.5, 29.0], "elements": "O Si O O O Si Si Si Si O O Si O O Si O O Si O O O Si O O O O O Si Si Si O O O O O Si O Si O Si O O O Si Si O O O Si Si O O Si O Si O O O O O O Si O O Si O O O O O O Si Hf O O Hf O Hf O Hf O O Hf O Hf O O O O O Hf Hf Hf O O Hf O O O Hf O Hf O Hf O O O O Hf Hf Hf Hf O Hf O O O Hf O O O O O Hf O Hf O O O O Hf O O O O Hf O O O O O Hf O O Al O Sr O O Al O O Sr Sr O O Sr O Sr Sr O", "tags": "00010110100001111010110111100011010001011100000110011110100001100101011122221121112222111111222122112222111122111222211221212211111221112122221111111111111111111", "positions_angstrom": [[9.705, 2.914, 5.301], [5.353, 4.503, 6.712], [2.316, 9.972, 5.826], [6.19, 3.64, 10.591], [0.91, 6.389, 7.642], [9.136, 6.149, 12.008], [5.192, 0.323, 12.91], [0.956, 6.766, 6.042], [1.541, 7.104, 11.642], [6.154, 0.969, 7.908], [7.594, 1.298, 5.739], [10.492, 2.656, 8.452], [0.578, 3.699, 7.356], [7.502, 8.534, 10.271], [4.957, 2.647, 10.955], [1.495, 7.26, 10.03], [2.069, 10.202, 10.422], [9.18, 1.547, 6.078], [5.421, 9.954, 9.91], [6.654, 5.392, 6.333], [1.182, 3.638, 11.708], [2.238, 10.013, 12.059], [1.204, 1.643, 8.829], [2.18, 8.387, 12.344], [6.141, 9.576, 12.326], [5.551, 1.695, 12.074], [9.665, 1.959, 11.802], [7.882, 5.614, 7.338], [3.874, 9.891, 6.362], [2.011, 6.292, 8.827], [0.134, 6.759, 12.345], [6.372, 6.22, 10.003], [5.508, 2.968, 6.195], [9.264, 4.518, 12.084], [10.183, 0.298, 5.728], [0.75, 9.684, 6.291], [4.953, 0.424, 5.66], [7.738, 7.111, 9.63], [9.308, 1.839, 7.676], [2.451, 4.452, 11.127], [10.065, -0.06, 10.136], [3.768, 3.614, 11.469], [0.666, 5.363, 5.219], [6.073, 1.426, 6.342], [3.725, 6.947, 6.525], [9.153, 5.271, 6.494], [5.13, 4.514, 8.333], [2.263, 4.842, 9.55], [10.105, 3.393, 11.315], [10.303, 4.247, 6.035], [4.221, 5.457, 6.067], [9.963, 3.485, 9.712], [0.94, 0.077, 9.307], [9.242, 10.04, 12.745], [6.32, 4.693, 9.409], [3.804, 10.355, 7.927], [7.716, 0.565, 10.803], [2.442, 7.147, 5.589], [4.506, 8.368, 6.288], [0.769, 9.697, 7.925], [0.193, 8.203, 5.825], [6.732, 9.813, 10.829], [5.415, 0.645, 14.416], [7.91, 7.113, 7.989], [4.909, 0.551, 8.876], [3.732, -0.04, 12.373], [7.689, 4.542, 8.559], [4.387, 1.855, 9.666], [3.37, 6.848, 8.121], [1.283, 0.244, 13.082], [8.986, 6.452, 10.388], [9.223, 0.446, 11.44], [1.477, 6.198, 22.653], [1.469, 2.196, 21.085], [1.477, 4.721, 21.269], [4.975, 0.944, 22.665], [10.25, 0.803, 19.095], [3.193, 9.846, 17.854], [3.227, 5.047, 23.085], [1.422, 2.028, 18.891], [2.596, 5.868, 11.938], [8.575, 8.511, 17.53], [6.725, 3.607, 21.559], [6.727, -0.205, 23.091], [1.474, 0.94, 22.665], [8.473, 9.974, 21.271], [8.49, 0.511, 17.36], [3.202, 3.354, 19.174], [3.218, 6.043, 19.174], [1.599, 5.895, 17.262], [6.668, 4.579, 17.88], [5.018, 1.904, 18.973], [8.476, 6.196, 22.656], [4.972, 7.444, 21.077], [1.475, 9.976, 21.263], [10.134, 4.727, 17.441], [3.224, 2.237, 23.039], [8.47, 2.197, 21.079], [1.557, 0.59, 17.346], [10.299, 9.828, 17.642], [6.728, 7.487, 23.033], [8.474, 0.945, 22.663], [4.976, 9.972, 21.276], [3.225, 3.605, 21.563], [10.16, 3.343, 19.388], [3.092, 4.011, 15.553], [3.219, 0.864, 19.221], [4.993, 5.676, 17.387], [6.725, 8.859, 21.561], [10.224, 8.861, 21.549], [6.812, 9.786, 17.806], [3.191, 4.602, 17.46], [4.944, 8.424, 17.412], [4.976, 6.192, 22.66], [3.219, 7.49, 23.03], [10.218, 2.241, 23.041], [8.471, 7.447, 21.07], [1.493, 7.136, 18.971], [6.678, 6.016, 19.322], [10.226, 5.052, 23.083], [4.974, 4.72, 21.27], [6.721, 3.341, 19.449], [10.226, 7.492, 23.02], [4.926, 7.094, 18.977], [4.972, 2.193, 21.08], [3.224, 8.858, 21.555], [3.388, 9.703, 15.772], [3.26, 8.557, 19.44], [10.202, 6.069, 18.994], [6.719, 8.543, 19.404], [8.45, 7.154, 19.003], [10.226, -0.203, 23.081], [6.726, 5.045, 23.084], [10.267, 8.605, 19.389], [5.202, 3.097, 17.309], [8.543, 1.966, 18.944], [3.221, -0.205, 23.084], [8.209, 5.861, 17.335], [8.475, 4.724, 21.268], [1.478, 7.446, 21.066], [6.722, 2.238, 23.034], [10.223, 3.609, 21.564], [6.795, 0.833, 19.205], [1.522, 8.534, 17.508], [5.008, 8.933, 15.631], [6.735, 9.373, 15.768], [7.662, 1.569, 15.432], [1.17, 3.295, 17.29], [7.958, 6.68, 12.906], [10.334, 10.529, 14.139], [10.124, 5.266, 15.532], [10.369, 9.291, 15.4], [3.71, 1.691, 15.724], [2.029, 7.686, 15.328], [5.02, 0.454, 17.475], [4.618, 7.681, 14.504], [5.535, 6.991, 12.659], [8.347, 3.278, 17.324], [0.854, 3.472, 14.706], [8.55, 7.469, 15.358], [9.868, 1.579, 14.698]]}, "run_times": ["melt and quench of 2 cells with the learned potential PET-MAD, 64 runs (161 atoms): 2,512 to 5,317 s each on 4 vCPUs (AMD EPYC, Intel Xeon).", "r²SCAN relaxation, 128 runs (161 atoms): 124 to 1,238 s each on 16 vCPUs (AMD EPYC, Intel Xeon).", "HSE06 single point, 4 runs (161 atoms): 548 to 778 s each on 16 vCPUs (AMD EPYC, Intel Xeon)."]}